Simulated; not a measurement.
{"formula": "V4Mn3Ga", "space_group": "Pmmm", "property": "relaxed structure and formation energy", "method": {"name": "r²SCAN", "program": "dft", "known_error": "On magnetic metals in our tests, it missed measured formation enthalpies by 0.08 eV per atom and volumes by 2% on average. Its competing phases and elements may have used any of our builds. Put on one zero, their energies agreed within 0.13 meV per atom in nine of ten, but about one magnetic run in fifty ended in another state."}, "notes": ["A learned potential took the relaxation's first steps, and DFT finished it. No distortion of lower symmetry was looked for, except any that an order of spins or orbitals brings, so the crystal may be unstable against one.", "The hull is built from a list of measured and predicted phases of these elements, in the same method. Most of those were relaxed by a learned potential and then loosely by DFT, which in a few left the potential's cell as it was.", "In our tests the cohesive energies of 22 transition metals missed by 0.4 eV per atom on average, and a compound carries its elements' errors in proportion.", "The states at the Fermi level are averaged over about 0.1 eV.", "A label such as V1 counts that element's sites, in the structure's order.", "The formation energy is relative to bcc V, antiferromagnetic δ-Mn (lower in r²SCAN than its usual form) and α-Ga.", "Our list of phases has no other structure of this formula, so none was compared.", "r²SCAN can give a metal moments that are too large, or that the real one lacks, and can choose the wrong order.", "r²SCAN's large moments on V made several metals' volumes over 5% too large in our tests."], "values": {"formation_energy_eV_per_atom": -0.202, "energy_above_hull_meV_per_atom": 60, "cohesive_energy_eV_per_atom": 4.1, "band_gap_eV": 0.0, "states_at_fermi_level_per_eV_per_atom": 0.63, "unenhanced_sommerfeld_coefficient_mJ_per_K2_per_mol_of_atoms": 1.48, "density_g_per_cm3": 6.63, "volume_Å3_per_atom": 13.71, "magnetic_order": "ferrimagnetic", "kind_of_order_is_decided_in_this_method": true, "net_moment_μB_per_formula_unit": 1.05, "dimensions_of_bonding": 3, "is_polar": false, "nearest_neighbours_Å": {"V–Mn": 2.57, "V–Ga": 2.61}, "neighbours": {"V1": "8 Mn at 2.61 Å and 6 V (4 at 2.97 and 2 at 3.04 Å)", "V2": "4 Mn at 2.61 Å, 4 Ga at 2.61 Å and 6 V at 3.04 Å", "V3": "6 Mn (2 at 2.57 and 4 at 2.61 Å), 2 Ga at 2.65 Å and 6 V (2 at 2.97 and 4 at 3.04 Å)", "Mn1": "8 V (4 at 2.57 and 4 at 2.61 Å) and 6 Mn (4 at 3.00 and 2 at 3.04 Å)", "Mn2": "8 V at 2.61 Å, 2 Ga at 3.00 Å and 4 Mn (2 at 3.00 and 2 at 3.04 Å)", "Ga": "8 V (4 at 2.61 and 4 at 2.65 Å), 4 Mn at 3.00 Å and 2 Ga at 3.04 Å"}, "lowest_mixture_of_other_formulas": [{"formula": "V5Mn6Ga", "space_group": "Immm", "share_of_atoms": 0.75, "formation_energy_eV_per_atom": -0.256, "structure_is_from": "Alexandria"}, {"formula": "V3Ga", "space_group": "Fm-3m", "share_of_atoms": 0.25, "formation_energy_eV_per_atom": -0.278, "structure_is_from": "our own calculations"}], "energy_above_that_mixture_meV_per_atom": 60}, "structure": {"cell": {"a": 3.042, "b": 4.253, "c": 8.48}, "sites": [["V", "1a", 0, 0, 0], ["V", "1c", 0, 0, 0.5], ["V", "2r", 0, 0.5, 0.2438], ["Mn", "1f", 0.5, 0.5, 0], ["Mn", "2s", 0.5, 0, 0.2502], ["Ga", "1h", 0.5, 0.5, 0.5]], "relaxed_in": "r²SCAN", "before_relaxation": {"source": "a calculated one from the Alexandria database", "space_group": "Pmmm", "cell": {"a": 2.943, "b": 4.12, "c": 8.159}, "sites": [["V", "1a", 0, 0, 0], ["V", "1c", 0, 0, 0.5], ["V", "2r", 0, 0.5, 0.237], ["Mn", "1f", 0.5, 0.5, 0], ["Mn", "2s", 0.5, 0, 0.2508], ["Ga", "1h", 0.5, 0.5, 0.5]]}}, "run_times": {"relaxation_and_ground_state": ["The learned potential PET-OMat, first guess at the structure, which DFT may not use (8 atoms): 16 s on 4 vCPUs (AMD EPYC).", "r²SCAN single point (8 atoms, 96 k-points, spin-polarised): 78 s on 4 vCPUs (Intel Xeon).", "r²SCAN relaxation, 3 runs: from 10 s (8 atoms, 324 k-points, 6 steps) to 52 s (8 atoms, 420 k-points, spin-polarised, 7 steps) on 16 vCPUs, summing to 90 s.", "r²SCAN single point, 43 runs (8 atoms): from 12 s (288 k-points, light settings) to 1.8 min (288 k-points, spin-polarised, light settings) on 4 vCPUs (Intel Xeon), summing to 32 min.", "r²SCAN single point, 17 runs (spin-polarised): from 8 s to 52 s (both of those: 16 atoms, 144 k-points, light settings) on 16 vCPUs, summing to 7.2 min.", "r²SCAN single point with band energies (8 atoms, 800 k-points, bands at 342 k-points, spin-polarised): 26 s on 16 vCPUs (Intel Xeon).", "Together these used 4.7 vCPU-hours."]}}